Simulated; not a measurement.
{"formula": "AgScTe2", "space_group": "P-4m2", "property": "effective masses", "method": {"name": "r²SCAN+rVV10 without spin–orbit coupling or phonons, as the bare bands' conductivity masses, averaged over each edge's carriers at 300 K", "program": "The DFT code and BoltzTraP2 26.3.1", "known_error": "In our tests against HSE06 with spin–orbit coupling, r²SCAN's mean masses were 8% off for the electrons of 12 semiconductors and 13% off for the holes of nine, which were mostly too light."}, "notes": ["A carrier's mass is the harmonic mean over directions.", "The distance to the next band is the least at one k-point, among the states within 0.1 eV of the edge.", "Spin–orbit coupling on its heavy atoms can change the masses markedly.", "Spin–orbit coupling splits a degenerate valence top, and can make the holes' density-of-states mass lighter.", "The remaining notes are on the crystal's structure and ground state.", "r²SCAN+rVV10 puts Cu's and Ag's filled d levels too high, so such a compound's gap is typically 0.6 to 1.1 eV too narrow, and can close.", "With spin–orbit coupling a gap in r²SCAN+rVV10 is usually too narrow, so it needn't be nearer the real one than the gap without."], "caution": "Some of these results are doubtful; see the notes after them.", "values": {"electron_mass_mₑ": 1.2, "electron_masses_by_direction_mₑ": {"in the ab plane": 1.5, "along c": 0.95}, "electron_density_of_states_mass_mₑ": 2.8, "effective_density_of_conduction_states_at_300_K_per_cm3": 1.2e+20, "conduction_bottom_at": "M", "distance_to_the_next_conduction_band_eV": 0.0, "hole_mass_mₑ": 1.1, "hole_masses_by_direction_mₑ": {"in the ab plane": 0.99, "along c": 1.4}, "hole_density_of_states_mass_mₑ": 3.9, "effective_density_of_valence_states_at_300_K_per_cm3": 1.9e+20, "valence_top_at": "Γ", "distance_to_the_next_valence_band_eV": 0.0}, "structure": {"cell": {"a": 4.544, "c": 6.036}, "sites": [["Ag", "1a", 0, 0, 0], ["Sc", "1b", 0.5, 0.5, 0], ["Te", "2g", 0, 0.5, 0.2759]], "relaxed_in": "r²SCAN+rVV10", "starting_structure": "a calculated one from the Alexandria database"}, "ground_state": {"method": "r²SCAN+rVV10", "program": "dft", "energy_above_hull_meV_per_atom": 101, "magnetic_order": "none"}, "notes_on_the_results": {"notes": ["Two bands meet at the conduction bottom, to within 5 meV.", "Two bands meet at the valence top, to within 5 meV.", "HSE06 puts the valence top at R, so the holes' masses may differ from these.", "The remaining notes are on the crystal's structure and ground state.", "Another structure of this formula, one built by analogy with a form of AgScSe₂, in space group P-3m1, lies 97 meV per atom below the crystal."]}, "run_times": {"this_property": ["r²SCAN+rVV10 single point with band energies, 7 runs (4 atoms, 72 k-points): from 6 s (bands at 1 k-point) to 31 s (bands at 320 k-points) on 4 vCPUs (AMD EPYC), summing to 1.9 min.", "BoltzTraP2, band interpolation and Boltzmann transport (4 atoms, 5 bands, 761 irreducible k-points): 30 s on 4 vCPUs (AMD EPYC).", "Together these used 9.7 vCPU-minutes."]}}